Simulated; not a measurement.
{"formula": "PtRuO4", "space_group": "Cmmm", "property": "magnetic moments under pressure", "method": {"name": "r²SCAN, from cells of slightly less and more volume with the shape and atoms relaxed, at 0 K", "program": "dft", "known_error": "In our tests of r²SCAN on three strongly magnetic metals, the net moment's fall with pressure was within 12% of the measured one in two of them, but three times too small in YFe₂, and in 29 crystals whose d ln m/d ln V was 1 or more, another meta-GGA found no magnetic order in half, and typically differed by a factor of two in the rest."}, "notes": ["The remaining notes are on the crystal's structure and ground state.", "The ground state's two gaps alone don't show whether spin–orbit coupling has inverted the bands.", "Without a U, r²SCAN can turn an insulating oxide or halide with moments into a metal.", "The magnetic orders were compared without spin–orbit coupling, which is strong on Ru, and can change which is lowest.", "r²SCAN can give a metal moments that are too large, or that the real one lacks, and can choose the wrong order."], "caution": "Some of these results are doubtful; see the notes after them.", "structure": {"cell": {"a": 6.423, "b": 6.388, "c": 3.136}, "sites": [["Pt", "2a", 0, 0, 0], ["Ru", "2c", 0.5, 0, 0.5], ["O", "4h", 0.1944, 0, 0.5], ["O", "4i", 0, 0.3114, 0]], "relaxed_in": "r²SCAN", "starting_structure": "a calculated one from the Open Quantum Materials Database"}, "values": {"log_moment_slope_with_log_volume": 0.71, "hydrostatic_bulk_modulus_GPa": 260}, "ground_state": {"method": "r²SCAN", "program": "dft", "energy_above_hull_meV_per_atom": 7, "magnetic_order": "antiferromagnetic"}, "notes_on_the_results": {"notes": ["With 2% less and more volume (steps of 0.02 in ln V), and the shape and atoms relaxed, in the same magnetic order, the pressure changes by +5.45 and −4.96 GPa, which is a bulk modulus of 260 GPa. Each 1% of volume changes a by 0.41%, b by 0.42% and c by 0.17%.", "The integral of the spin density's size, which is 0.25 μB per atom, changes by −1.51% when squeezed and by +1.35% when stretched, so d ln m/d ln V is 0.71.", "Spin–orbit coupling may invert the bands, and these values, which leave it out, could then be far off.", "The remaining notes are on the crystal's structure and ground state.", "The crystal lies 7 meV per atom above another structure of this formula, one from Alexandria in space group I4_1md."]}, "run_times": {"this_property": ["r²SCAN relaxation in a fixed cell, 6 runs (12 atoms, 9×9×9 k-mesh, spin-polarised): from 15 s (1 step) to 34 s (3 steps) on 16 vCPUs (AMD EPYC), summing to 2.4 min."]}}